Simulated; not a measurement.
{"series": "A vacancy at the 90° Shockley partial (double period) in diamond-cubic elements", "what_changes": "the host", "about": "These values are gathered from the members' own records, and the series may have further members that aren't given here. A pair of members is compared in the methods that have both. The methods disagree on it if two put it in opposite orders, each by more than any stated margin, and it's otherwise too close to tell if one is within that margin. Signs are counted likewise. A percentage is null where the mean size is within the margin. Agreement between methods doesn't show that they're right.", "quantities": [{"quantity": "the binding energy at the best place found, with the Fermi level at mid-gap unless a note says otherwise, in eV (positive for attraction)", "methods_and_checks": ["Plane-wave PAW DFT, on periodic arrays of dislocations 1 to 4 nm apart. r²SCAN relaxed the structures, and the other methods are single points. This kind of calculation missed its small check against measurements. In Si, r²SCAN binds neutral O 44% and neutral B 90% more strongly than measured, and neutral Au 53% more weakly, though measurements average over sites. A weaker check of sites, mostly against images of nitride alloys, passed with 9 of 10: in eight cases in GaN, AlN and diamond (four from one experiment) r²SCAN puts the solute on the observed side of the core, as its size alone would, and in GaN it picks the dislocation that gathers more Al, but not the one that gathers more Mg. Binding energies in other hosts, and the charge levels, are unchecked."], "members": [{"member": "diamond", "note": "Its charge is 0 at the core and −1 in the perfect crystal.", "r²SCAN": 2.75, "HSE06": 2.86, "dielectric-dependent r²SCAN hybrid": 2.6}, {"member": "Si", "r²SCAN": 2.02, "HSE06": 2.14, "dielectric-dependent r²SCAN hybrid": 2.12}, {"member": "Ge", "note": "Its charge is −1 at the core and −2 in the perfect crystal. Its record lists doubts.", "r²SCAN": 1.47, "HSE06": 1.57, "dielectric-dependent r²SCAN hybrid": 1.55}], "agreement": {"margin": 0.03, "all methods": {"on_each_member's_sign": {"agree": 3, "disagree": 0}, "on_each_pair's_order": {"agree": 3, "disagree": 0}}, "HSE06 against r²SCAN": {"on_each_member's_sign": {"agree": 3, "disagree": 0}, "on_each_pair's_order": {"agree": 3, "disagree": 0}, "mean_difference": 0.11, "mean_absolute_difference_as_percent_of_the_mean_size": 5.3, "mean_absolute_difference_in_changes_between_members_as_percent_of_their_mean_size": 1.6}, "dielectric-dependent r²SCAN hybrid against r²SCAN": {"on_each_member's_sign": {"agree": 3, "disagree": 0}, "on_each_pair's_order": {"agree": 3, "disagree": 0}, "mean_difference": 0.01, "mean_absolute_difference_as_percent_of_the_mean_size": 5.3, "mean_absolute_difference_in_changes_between_members_as_percent_of_their_mean_size": 19.5}}}]}